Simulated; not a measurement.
{"formula": "SrLa2O4", "space_group": "Cmcm", "property": "spin–orbit splittings at the band edges", "method": {"name": "r²SCAN with spin–orbit coupling", "program": "dft", "known_error": "In our tests on 11 semiconductors with no atom heavier than tellurium, r²SCAN's split-off energies were typically 5% under the measured ones (in Carrier and Wei, arXiv:cond-mat/0403409), while its gaps are usually too narrow, and its spin splittings have had only one test against measurement (Sakano et al., arXiv:1205.3005)."}, "notes": ["The bands, and so the gap, were made self-consistent with spin–orbit coupling, with no atom moved.", "The crystal has an inversion, which with time reversal keeps every level twofold, so no band's spins are split.", "Coordinates of k are in the reciprocal axes of the conventional cell.", "The remaining notes are on the crystal's structure and ground state.", "The gap in r²SCAN is typically 20 to 30% too narrow, by our tests."], "caution": "The crystal's structure or ground state is in some doubt; see the notes after the results.", "values": {"r²SCAN_gap_without_the_coupling_eV": 3.11, "r²SCAN_gap_with_the_coupling_eV": 3.11, "valence_top_at": "Γ", "conduction_bottom_at": "zone-boundary point k = (0, 1, 0)", "valence_spin_splitting_meV": 0, "valence_spin_splitting_coefficient_α_eV_Å": 0, "conduction_spin_splitting_meV": 0, "conduction_spin_splitting_coefficient_α_eV_Å": 0}, "structure": {"cell": {"a": 3.558, "b": 11.897, "c": 11.508}, "sites": [["Sr", "4c", 0, 0.113, 0.25], ["La", "8f", 0, 0.3682, 0.075], ["O", "4a", 0, 0, 0], ["O", "4c", 0, 0.4705, 0.25], ["O", "8f", 0, 0.2667, 0.6112]], "relaxed_in": "r²SCAN", "starting_structure": "a calculated one from the Materials Project"}, "ground_state": {"method": "r²SCAN", "program": "dft", "energy_above_hull_meV_per_atom": 78, "magnetic_order": "none"}, "notes_on_the_results": {"notes": ["Without the coupling, neither edge is a threefold level that lies clear of the other bands, so no split-off energy is given.", "The remaining notes are on the crystal's structure and ground state.", "Another structure of this formula, one from the Materials Project in space group Pnma, lies 35 meV per atom below the crystal."]}, "run_times": {"this_property": ["r²SCAN+SOC single point with band energies (14 atoms, 48 k-points, with a search for the band edges over many further k-points): 25 s on 16 vCPUs (AMD EPYC)."]}}